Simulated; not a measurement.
{"formula": "BiCrO4Cl", "space_group": "C2/m", "property": "Bader charges", "method": {"name": "r²SCAN, with Bader's analysis of the density", "program": "our DFT code", "known_error": "In our tests on over 100 crystals, our DFT code's and VASP's mean charges of an element differed by 0.01 e in the median, and by about 0.3 e at most, in perchlorates, where our DFT code's match a calculation with all the electrons."}, "notes": ["Sites are numbered by element in the order of the structure's list, and are given only where an element's atoms differ by 0.05 e or more.", "A Bader charge is not an oxidation state: in a salt it's usually smaller, and in an alloy it also counts how the atoms share the space.", "Our own script averages the atoms' charges, and gives any maximum of the density on a bond between two like atoms of a non-metal or metalloid to those atoms.", "The values leave out spin–orbit coupling.", "The remaining notes are on the crystal's structure and ground state.", "With spin–orbit coupling a gap in r²SCAN is usually too narrow, so it needn't be nearer the real one than the gap without."], "structure": {"cell": {"a": 10.165, "b": 7.238, "c": 6.764, "beta": 105}, "sites": [["Bi", "4i", 0.216, 0, 0.1339], ["Cr", "4i", 0.3609, 0, 0.7282], ["Cl", "4i", 0.0176, 0, 0.7607], ["O", "4i", 0.2779, 0, 0.4867], ["O", "4i", 0.4782, 0, 0.2494], ["O", "8j", 0.1835, 0.319, 0.1507]], "relaxed_in": "r²SCAN", "starting_structure": "a calculated one from the Alexandria database"}, "values": {"mean_charges_e": {"Bi": 2.08, "Cr": 2.21, "Cl": -0.58, "O": -0.93}, "charges_of_unlike_sites_e": {"O1": -0.91, "O2": -0.83, "O3": -0.99}, "mean_basin_volumes_Å3": {"Bi": 17.3, "Cr": 7.2, "Cl": 29.2, "O": 16.1}}, "ground_state": {"method": "r²SCAN", "program": "our DFT code", "energy_above_hull_meV_per_atom": 0, "magnetic_order": "none"}, "notes_on_the_results": {"notes": ["The remaining notes are on the crystal's structure and ground state.", "Without spin–orbit coupling, a wide gap in r²SCAN of an oxide of Bi is typically within about 10% of the measured edge of absorption."]}, "run_times": {"this_property": ["Our DFT code, r²SCAN single point with Bader charges (14 atoms, 180 k-points): 6 s on 16 vCPUs (AMD EPYC)."]}}